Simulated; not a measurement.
{"formula": "Ba2La2NiTe2O12", "space_group": "R-3", "property": "magnetic ordering temperature, exchange couplings and magnons", "method": {"name": "r²SCAN+U (U = 2.4 eV on Ni) fit to collinear orders' energies, with a classical Monte Carlo", "program": "The DFT code and UppASD 6.0.2", "known_error": "On oxides and fluorides with a U it was mostly too low, and came within a quarter of the measured ordering temperature for 7 of 9 in our first test but only 1 of 11 in a second, where it gave 0.1 to 2 times the measured one, and it was far too high for a ferromagnetic iodide."}, "notes": ["These values belong to the calculated collinear order, which may well not be the real one, and another order would have others.", "The couplings are from the energies of collinear orders, with the relaxed crystal held. 6 runs were made, in cells of up to 38 atoms. The k-meshes have 16 points.", "The model leaves out anisotropy, which can hold a collinear order against a small gain.", "The Curie–Weiss temperature is much rougher than an ordering temperature, and can have the wrong sign where couplings compete.", "A coupling's neighbours are the number of such pairs that an atom of its first site has, on average.", "With the same couplings, quantum spins S would have mean-field and Curie–Weiss temperatures (S + 1)/S times as large as these classical ones.", "With a U the couplings and magnons may still be too strong. Classical spins order too low, which can hide that in the temperature.", "The values leave out spin–orbit coupling.", "The remaining notes are on the crystal's structure and ground state.", "In our tests on oxides of divalent Mn or Ni, the gap in r²SCAN with a U was mostly too narrow, by up to 1.8 eV.", "r²SCAN+U can choose the wrong magnetic order, or give one to a crystal that really has none."], "caution": "Some of these results are doubtful; see the notes after them.", "structure": {"cell": {"a": 5.701, "c": 27.694}, "sites": [["Ba", "6c", 0, 0, 0.1361], ["La", "6c", 0, 0, 0.2896], ["Ni", "3a", 0, 0, 0], ["Te", "6c", 0, 0, 0.4147], ["O", "18f", -0.0033, 0.4608, 0.8846], ["O", "18f", 0.0271, 0.5727, 0.296]], "relaxed_in": "r²SCAN+U (U = 2.4 eV on Ni)", "starting_structure": "a calculated one from the Open Quantum Materials Database"}, "values": {"neel_temperature_K": null, "mean_field_temperature_K": null, "curie_weiss_temperature_K": -42, "model_keeps_the_order": false, "magnon_bandwidth_meV": null, "mean_spins_with_what_they_induce_μB": {"Ni": 2.0}, "chief_couplings": [{"pair": "Ni–Ni", "distance_Å": 5.7, "neighbours": 6, "spins": "67% opposed", "J_meV": -1.8}, {"pair": "Ni–Ni", "distance_Å": 9.8, "neighbours": 6, "spins": "33% opposed", "J_meV": 0.0}]}, "ground_state": {"method": "r²SCAN+U", "program": "dft", "energy_above_hull_meV_per_atom": 0, "magnetic_order": "antiferromagnetic"}, "notes_on_the_results": {"notes": ["They are fitted to E = −Σ J e·e over pairs of unit vectors, so a positive J favours parallel spins. There are 2 couplings, out to 9.8 Å, which take in those of longer bonds. The fit misses the energies by 0.00 meV per spin, where those energies span 7.2 meV per spin.", "All of one atom's couplings add up to: Ni +3.61 meV. In such a sum each counts as positive where it favours this order. In the model, parallel spins lie 7.2 meV per spin above this order, with the structure held.", "Cooled in UppASD, the model ends in a spiral or canted state, 0.90 meV per spin below this order. That gain is 33.3% of the cooled state's energy. In that state the Ni–Ni pairs at 5.70 Å that are parallel in this order have a mean cosine of −0.50, and the Ni–Ni pairs at 5.70 Å that are opposed in this order have a mean cosine of −0.50.", "In a classical Monte Carlo (UppASD) the cooled state orders at 6.4 K, against 21 K in mean field. Since that state isn't the collinear order that was calculated, neither of its temperatures is given as a value. Its layers or chains are hardly coupled, or their couplings cancel, and a lone layer or chain of such spins never quite orders. So the Monte Carlo's figure is only an estimate: the temperature at which the order spreads across the finite sample that was simulated, or across one of its layers. Whether and where the real crystal orders would depend on its anisotropy and on quantum fluctuations, which are left out."]}, "run_times": {"this_property": ["r²SCAN+U single point, 6 runs (38 atoms, 16 k-points, spin-polarised): 14 to 61 s each on 16 vCPUs (AMD EPYC), summing to 3.9 min.", "UppASD, classical Heisenberg Monte Carlo temperature scan with the model's ground state (2 spins and 12 couplings per cell, supercells of some thousands of spins): 70 s on 16 vCPUs (AMD EPYC).", "Together these used 81 vCPU-minutes."]}}